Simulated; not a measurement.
{"formula": "BaLa2O4", "space_group": "C2/c", "property": "orbital make-up of the electronic states", "method": {"name": "r²SCAN, with Löwdin's projections of the states", "program": "our DFT code", "known_error": "In our tests on 61 crystals, our DFT code and VASP agreed within 0.05 eV on a centre and 1 point on a share nine times in ten, but another choice of orbitals often changes a share by 10 to 60% of itself, and typically moves a centre by 0.1 eV, or by 0.3 for an early metal's d and 0.7 for a metal's p."}, "notes": ["Our DFT code projects the states on free atoms' orbitals, made orthogonal by Löwdin's method, and our own script averages over energy, so counts and shares are approximate.", "A shell's centre is the mean energy of the middle 80% of its filled states, over all its element's atoms, and its marks are the means around their 10% and 90% points. Its count includes its share of the bonds, so a formally empty shell has one too.", "What a shell has below the lowest energy that is counted, as in the 2s bands of N, O and F, is left out, so its count can be short.", "Energies are from the valence-band top, and states are counted down to −12 eV, or −17 for Ba 5p. A shell may have gaps between its marks, so its centre is a mean and needn't be a level. Weight in a distant band can pull a mark far out, and the centre too.", "The shares of the highest filled and the lowest empty state are means over any states that are degenerate with them. Those within 0.3 eV can differ, since a flatter band nearby can outweigh that state.", "The empty d shell of Ba is projected on for the shares, and not for the counts.", "The d shells of Ba and La are wide enough to take in part of the neighbours' states, so their weight in the filled states can be too high.", "The f shell of La is empty in the free atom, so its count is mixed in from other states, and its weight in the filled states depends much on the projection.", "r²SCAN puts the empty f levels of La too low, so their share of the lowest empty states can be too high.", "These states are calculated without spin–orbit coupling, which would split Ba 5p.", "The remaining notes are on the crystal's structure and ground state.", "The gap in r²SCAN is typically 20 to 30% too narrow, by our tests."], "caution": "Some of these results are doubtful; see the notes after them.", "values": {"filled_shells": {"Ba 5p": {"electrons_per_atom": 5.9, "centre_eV": -11.01, "lower_mark_eV": -11.4, "upper_mark_eV": -10.7}, "La 5d": {"electrons_per_atom": 1.3, "centre_eV": -1.64, "lower_mark_eV": -2.2, "upper_mark_eV": -0.8}, "La 4f": {"electrons_per_atom": 0.2, "centre_eV": -0.85, "lower_mark_eV": -1.8, "upper_mark_eV": -0.2}, "O 2p": {"electrons_per_atom": 4.9, "centre_eV": -1.12, "lower_mark_eV": -2.0, "upper_mark_eV": -0.3}}, "shares_within_0.3_eV_of_the_valence_band_top_percent": {"O 2p": 84, "La 4f": 4, "La 5d": 3, "Ba 5d": 1, "the rest": 8}, "shares_within_0.3_eV_of_the_conduction_band_bottom_percent": {"La 5d": 13, "La 4f": 10, "Ba 5d": 9, "O 2p": 5, "the rest": 63}, "shares_of_the_highest_filled_state_percent": {"O 2p": 86, "La 4f": 5, "La 5d": 1, "the rest": 7}, "shares_of_the_lowest_empty_state_percent": {"La 5d": 9, "Ba 5d": 8, "La 4f": 8, "O 2p": 3, "the rest": 72}}, "structure": {"cell": {"a": 11.019, "b": 6.497, "c": 23.344, "beta": 90.65}, "sites": [["Ba", "4e", 0, 0.3796, 0.25], ["Ba", "8f", 0.1639, 0.1056, 0.6481], ["La", "8f", 0.0051, 0.3893, 0.4262], ["La", "8f", 0.1642, 0.1065, 0.9494], ["La", "8f", 0.17, 0.1173, 0.805], ["O", "4a", 0, 0, 0], ["O", "4e", 0, 0.9821, 0.25], ["O", "8f", 0.0408, 0.3027, 0.877], ["O", "8f", 0.1417, 0.1691, 0.3786], ["O", "8f", 0.1442, 0.435, 0.997], ["O", "8f", 0.1696, 0.2888, 0.1252], ["O", "8f", 0.2024, 0.4256, 0.7549]], "relaxed_in": "r²SCAN", "starting_structure": "a calculated one from the Alexandria database"}, "ground_state": {"method": "r²SCAN", "program": "our DFT code", "energy_above_hull_meV_per_atom": 68, "magnetic_order": "none"}, "notes_on_the_results": {"notes": ["The highest energy at which Ba 5p holds most of the states is −10.72 eV, and the next band begins 8.30 eV above that.", "The rest of the states lies in shells that aren't named, such as most elements' outer s, or in no orbital, as between the atoms. At the conduction-band bottom it is so large that the named shells are a poor description. Most metals' empty p shells aren't projected on, so their neighbours' counts and shares take in part of that weight.", "The remaining notes are on the crystal's structure and ground state.", "The crystal lies 68 meV per atom above another structure of this formula, one from the Materials Project in space group Pnma."]}, "run_times": {"this_property": ["Our DFT code, r²SCAN single point with density of states, 2 runs (42 atoms, 75 k-points, 300-point k-mesh for the density of states): 7.1 min each on 16 vCPUs (Intel Xeon).", "Of these, the runs added for the analysis of the shells (methods run: r²SCAN) used 1.9 vCPU-hours.", "Of these, the runs added for the analysis of the band edges (methods run: r²SCAN) used 1.9 vCPU-hours.", "A calculation may also rest on runs that weren't added for it."]}}